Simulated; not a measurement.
{"formula": "Fe2Ni2PdPt2", "space_group": "C2/m", "property": "relaxed structure and formation energy", "method": {"name": "r²SCAN", "program": "dft", "known_error": "On magnetic metals in our tests, it missed measured formation enthalpies by 0.08 eV per atom and volumes by 2% on average. Its competing phases and elements may have used any of our builds. Put on one zero, their energies agreed within 0.13 meV per atom in nine of ten, but about one magnetic run in fifty ended in another state."}, "notes": ["A learned potential took the relaxation's first steps, and DFT finished it. No distortion of lower symmetry was looked for, except any that an order of spins or orbitals brings, so the crystal may be unstable against one.", "The values with spin–orbit coupling rest on a further run, with no atom moved and the spins started along c. All the others leave it out.", "The hull is built from a list of measured and predicted phases of these elements, in the same method. Most of those were relaxed by a learned potential and then loosely by DFT, which in a few left the potential's cell as it was.", "In our tests the cohesive energies of 22 transition metals missed by 0.4 eV per atom on average, and a compound carries its elements' errors in proportion.", "The states at the Fermi level are averaged over about 0.1 eV.", "Our list of phases has no other structure of this formula, so none was compared.", "r²SCAN puts the magnetic metals Cr, Fe and Co too low in energy beside many of their compounds, so one that has been made can seem unstable, most of all where that element is among its competing phases. In our tests, the formation energies of CoSb, Co₂P, Zr₂Co, HfCo₂, FeGe, FeSi and Cr₃Si lay about 0.1 to 0.2 eV per atom above measured ones, but those of Pt's alloys with Cr or Fe (CrPt₃, FePt, FePt₃ and Fe₃Pt) lay about as far below.", "r²SCAN can give a metal moments that are too large, or that the real one lacks, and can choose the wrong order."], "structure": {"cell": {"a": 8.288, "b": 3.783, "c": 5.936, "beta": 98.39}, "sites": [["Fe", "4i", 0.1395, 0, 0.4241], ["Ni", "4i", 0.2909, 0, 0.8495], ["Pd", "2a", 0, 0, 0], ["Pt", "4i", 0.4171, 0, 0.2866]], "relaxed_in": "r²SCAN", "before_relaxation": {"source": "a calculated one from the Alexandria database", "space_group": "C2/m", "cell": {"a": 8.34, "b": 3.8, "c": 5.997, "beta": 98.81}, "sites": [["Fe", "4i", 0.1414, 0, 0.4263], ["Ni", "4i", 0.2898, 0, 0.8483], ["Pd", "2a", 0, 0, 0], ["Pt", "4i", 0.4185, 0, 0.2874]]}}, "values": {"formation_energy_eV_per_atom": -0.178, "energy_above_hull_meV_per_atom": 75, "cohesive_energy_eV_per_atom": 5.05, "band_gap_eV": 0.0, "states_at_fermi_level_per_eV_per_atom": 0.83, "unenhanced_sommerfeld_coefficient_mJ_per_K2_per_mol_of_atoms": 1.95, "density_g_per_cm3": 13.09, "volume_Å3_per_atom": 13.15, "magnetic_order": "ferromagnetic", "kind_of_order_is_decided_in_this_method": true, "net_moment_μB_per_formula_unit": 8.85, "formation_energy_with_spin_orbit_eV_per_atom": -0.172, "band_gap_with_spin_orbit_eV": 0.0, "states_at_fermi_level_with_spin_orbit_per_eV_per_atom": 0.83, "dimensions_of_bonding": 3, "is_polar": false, "nearest_neighbours_Å": {"Fe–Pt": 2.55, "Fe–Pd": 2.61, "Ni–Pt": 2.61}, "neighbours": {"Fe": "5 Pt (1 at 2.55, 2 at 2.64 and 2 at 2.68 Å), 3 Fe (1 at 2.60 and 2 at 2.69 Å), 3 Ni (2 at 2.61 and 1 at 2.65 Å) and 1 Pd at 2.61 Å [cuboctahedron]", "Ni": "4 Pt (2 at 2.61, 1 at 2.65 and 1 at 2.66 Å), 3 Fe (2 at 2.61 and 1 at 2.65 Å), 3 Pd (2 at 2.63 and 1 at 2.69 Å) and 2 Ni at 2.75 Å [cuboctahedron]", "Pd": "2 Fe at 2.61 Å, 6 Ni (4 at 2.63 and 2 at 2.69 Å) and 4 Pt at 2.70 Å [cuboctahedron]", "Pt": "5 Fe (1 at 2.55, 2 at 2.64 and 2 at 2.68 Å), 4 Ni (2 at 2.61, 1 at 2.65 and 1 at 2.66 Å), 2 Pd at 2.70 Å and 1 Pt at 2.70 Å [cuboctahedron]"}, "shortest_distances_of_other_pairs_Å": {"Pd–Pd": 3.78}, "lowest_mixture_of_other_formulas": [{"formula": "FeNi2Pt", "space_group": "P4/mmm", "share_of_atoms": 0.49, "formation_energy_eV_per_atom": -0.242, "structure_is_from": "Alexandria"}, {"formula": "Fe2Pd7", "space_group": "Fmmm", "share_of_atoms": 0.184, "formation_energy_eV_per_atom": -0.157, "structure_is_by_analogy": true}, {"formula": "FePt", "space_group": "P4/mmm", "share_of_atoms": 0.163, "formation_energy_eV_per_atom": -0.341, "structure_is_from": "the Materials Project"}, {"formula": "FeNiPt2", "space_group": "P4/mmm", "share_of_atoms": 0.163, "formation_energy_eV_per_atom": -0.305, "structure_is_from": "the Materials Project"}], "energy_above_that_mixture_meV_per_atom": 75}, "notes_on_the_results": {"notes": ["The formation energy is relative to ferromagnetic bcc Fe, ferromagnetic fcc Ni, fcc Pd (ferromagnetic in r²SCAN, unlike the real metal; the moments lower that metal by about 10 meV per Pd atom) and fcc Pt."]}, "run_times": {"relaxation_and_ground_state": ["The learned potential PET-OMat, first guess at the structure, which DFT may not use (7 atoms): 11 s on 4 vCPUs (AMD EPYC).", "r²SCAN single point, 6 runs (7 atoms): from 11 s (360 k-points, light settings) to 75 s (360 k-points, spin-polarised, light settings) on 4 vCPUs (AMD EPYC), summing to 3.0 min.", "r²SCAN single point, 14 runs (spin-polarised): from 9 s (14 atoms, 180 k-points, light settings) to 73 s (28 atoms, 128 k-points, light settings) on 16 vCPUs (AMD EPYC), summing to 5.4 min.", "r²SCAN relaxation, 3 runs (spin-polarised): from 25 s (7 atoms, 480 k-points, 6 steps) to 37 s (14 atoms, 200 k-points, 6 steps) on 16 vCPUs (AMD EPYC), summing to 91 s.", "r²SCAN single point with band energies, 2 runs (7 atoms, 980 k-points, bands at 321 k-points, spin-polarised): 31 to 34 s each on 16 vCPUs (AMD EPYC).", "r²SCAN single point with density of states (7 atoms, 240 k-points, 1,920-point k-mesh for the density of states, spin-polarised): 14 s on 16 vCPUs (AMD EPYC).", "r²SCAN+SOC single point with density of states (7 atoms, 240 k-points, 1,920-point k-mesh for the density of states): 66 s on 16 vCPUs (AMD EPYC).", "Together these used 2.7 vCPU-hours."]}}